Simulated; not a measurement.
{"formula": "Ba2NdMoO6", "space_group": "P-1", "property": "relaxed structure and formation energy", "method": {"name": "r²SCAN+U (U = 2.7 eV on Mo)", "program": "our DFT code", "known_error": "On oxides and halides with a U in our tests, it missed measured formation enthalpies by 0.03 eV per atom and volumes by 1% on average. Its competing phases and elements may have used any of our builds. Put on one zero, their energies agreed within 0.13 meV per atom in nine of ten, but about one magnetic run in fifty ended in another state."}, "notes": ["A learned potential took the relaxation's first steps, and DFT finished it. No distortion of lower symmetry was looked for, except any that an order of spins or orbitals brings, so the crystal may be unstable against one.", "The hull is built from a list of measured and predicted phases of these elements, in the same method. Most of those were relaxed by a learned potential and then loosely by DFT, which in a few left the potential's cell as it was.", "The energies of the metals with a U, and of O₂, F₂ and Cl₂, each have a shift that is fitted to measured formation enthalpies.", "A label such as O1 counts that element's sites, in the structure's order.", "The crystal's structure is within 0.1 Å of space group C2/m.", "The formation energy is relative to bcc Ba, double hcp Nd, Mo's fitted energy and O₂'s fitted energy.", "Nd is calculated as trivalent, with its 4f electrons held in the core, so their moment and levels are left out. Its PAW file is pslibrary's, regenerated with an added f projector that was set by agreement with VASP.", "Holding 4f in the core leaves false steps in formation energy from one lanthanide to the next. In our tests against measurement, and relative to La₂O₃, the sesquioxides in plain r²SCAN are bound too weakly by 0.4 eV for each Pr, 0.25 for Nd and 0.1 for Sm, and too strongly by up to 0.1 for Tb to Er and 0.2 for Tm. Gd's and Lu's, with 4f in the valence, are 0.15 and 0.2 too weak on that scale. The steps are smaller in alloys. The energy above the hull mostly cancels these steps. A frozen 4f shell overstates the lanthanides' contraction. In our r²SCAN tests against measured cells, insulators' volumes were typically 2% too large with Pr or Nd and 1 to 2% too small with Dy to Tm, against 0.5% too large with Y, La or Lu.", "Its gap is called direct or indirect in the zone of the magnetic cell, which is twice as large as the crystal's primitive cell and folds its bands.", "The gap in r²SCAN+U may be too narrow, but a U on Mo or W can also open a gap in a crystal that is really a metal.", "r²SCAN+U can choose the wrong magnetic order, or give one to a crystal that really has none.", "A U can give moments to a compound with one d electron that really has none, as it does the metal SrVO₃, and VO₂, whose ions really pair."], "caution": "Some of these results are doubtful; see the notes after them.", "values": {"formation_energy_eV_per_atom": -2.988, "energy_above_hull_meV_per_atom": 4, "band_gap_eV": 0.94, "gap_is_direct": false, "least_direct_gap_eV": 0.99, "density_g_per_cm3": 6.47, "volume_Å3_per_atom": 15.67, "magnetic_order_without_4f_moments": "antiferromagnetic", "kind_of_order_is_decided_in_this_method": true, "net_moment_without_4f_moments_μB_per_formula_unit": 0.0, "dimensions_of_bonding": 3, "is_polar": false, "nearest_neighbours_Å": {"Mo–O": 1.91, "Nd–O": 2.33, "Ba–O": 2.75}, "neighbours": {"Ba": "11 O at 2.75 to 3.28 Å [1 more O at 3.39 Å]", "Nd": "6 O (4 at 2.33 and 2 at 2.36 Å) [NdO₆ octahedron]", "Mo": "6 O (2 at 1.91 and 4 at 2.02 Å) [MoO₆ octahedron]", "O1": "1 Mo at 1.91 Å, 1 Nd at 2.36 Å and 3 Ba (1 at 2.75, 1 at 3.05 and 1 at 3.10 Å)", "O2": "1 Mo at 2.02 Å, 1 Nd at 2.33 Å and 4 Ba (2 at 2.80 to 2.83 and 2 at 3.19 to 3.26 Å)", "O3": "1 Mo at 2.02 Å, 1 Nd at 2.33 Å and 4 Ba (2 at 2.79 to 2.81 and 2 at 3.22 to 3.28 Å)"}, "shortest_distances_of_other_pairs_Å": {"Ba–Mo": 3.68, "Ba–Nd": 3.68}, "lowest_mixture_of_other_formulas": [{"formula": "Ba2MoO5", "space_group": "Pna2_1", "share_of_atoms": 0.4, "formation_energy_eV_per_atom": -2.771, "structure_is_by_analogy": true}, {"formula": "Ba2MoO4", "space_group": "Immm", "share_of_atoms": 0.35, "formation_energy_eV_per_atom": -2.735, "structure_is_from": "Alexandria"}, {"formula": "Nd2O3", "space_group": "Ia-3", "share_of_atoms": 0.25, "formation_energy_eV_per_atom": -3.705, "structure_is_from": "the Materials Project"}], "energy_above_that_mixture_meV_per_atom": 4}, "measured": ["Measured at an unlisted temperature: a = 5.976 Å, b = 5.980 Å, c = 6.023 Å, α = 60.35°, β = 60.28° and γ = 89.99° (Cussen et al., Chemistry of Materials 18, 2855, 2006; COD 4002376). The relaxed volume is 2.0% larger. In the measured cell, the relaxed fractional coordinates put every atom within 0.28 Å of its measured place.", "The measured magnetic order is antiferromagnetic, with both Nd and Mo moments ordered, at low temperature (quoted by Collins and Cussen, Journal of Solid State Chemistry, 2013). The calculation holds the 4f electrons of Nd in the core, and so leaves out their moments.", "The measured Néel temperature is 15 ± 1 K (quoted by Collins and Cussen, Journal of Solid State Chemistry, 2013). The calculation holds the 4f electrons of Nd in the core, and so leaves out their moments.", "A real order can be non-collinear, or repeat over a longer distance than any of the few arrangements that are calculated.", "Measured: volume 15.36 Å³/atom (diffraction)."], "structure": {"cell": {"a": 6.042, "b": 6.007, "c": 6.081, "alpha": 59.7, "beta": 59.82, "gamma": 88.65}, "sites": [["Ba", "2i", 0.2591, 0.7552, 0.4929], ["Nd", "1a", 0, 0, 0], ["Mo", "1e", 0.5, 0.5, 0], ["O", "2i", 0.2177, 0.6636, 0.055], ["O", "2i", 0.3013, 0.2394, 0.4643], ["O", "2i", 0.3039, 0.2341, -0.0021]], "relaxed_in": "r²SCAN+U (U = 2.7 eV on Mo)", "before_relaxation": {"source": "a measured one from the Crystallography Open Database", "space_group": "P-1", "cell": {"a": 5.976, "b": 5.98, "c": 6.023, "alpha": 60.35, "beta": 60.28, "gamma": 89.99}, "sites": [["Ba", "2i", 0.2587, 0.7504, 0.4832], ["Nd", "1a", 0, 0, 0], ["Mo", "1e", 0.5, 0.5, 0], ["O", "2i", 0.2481, 0.6877, 0.0098], ["O", "2i", 0.2651, 0.2691, 0.4678], ["O", "2i", 0.3108, 0.2248, 0.0004]]}}, "notes_on_the_results": {"notes": ["Through its 11 O, Ba shares faces with 4 Ba, 3 Nd and 3 Mo, edges with 2 Ba, 1 Nd and 1 Mo, and corners with 10 Ba. Through its 6 O, Nd shares faces with 6 Ba, edges with 2 Ba, and corners with 6 Mo. Through its 6 O, Mo shares faces with 6 Ba, edges with 2 Ba, and corners with 6 Nd.", "Occupations of the d shells' natural orbitals, out of 1 for each spin, with U = 2.7 eV on Mo: Mo, majority 0.97, 0.41, 0.38, 0.33, 0.32 and minority 0.39, 0.38, 0.28 × 2, 0.23.", "The electrons with a U may settle in several states, and this is the lowest that a search found in this cell."]}, "run_times": {"relaxation_and_ground_state": ["Our DFT code, r²SCAN+U single point, 5 runs: from 10 s (10 atoms, 5×5×5 k-mesh, light settings) to 19 s (10 atoms, 4×4×4 k-mesh, spin-polarised) on 4 vCPUs (AMD EPYC), summing to 71 s.", "Our DFT code, r²SCAN+U single point, 16 runs (spin-polarised): from 7 s (10 atoms, 144 k-points, light settings) to 35 s (20 atoms, 126 k-points) on 16 vCPUs (AMD EPYC), summing to 4.0 min.", "Our DFT code, r²SCAN+U search for the lowest filling of the orbitals, 2 runs (spin-polarised, light settings): 26 s (20 atoms, 8 k-points) and 93 s (10 atoms, 3×3×3 k-mesh) on 4 vCPUs (AMD EPYC).", "Our DFT code, r²SCAN+U relaxation, 4 runs (spin-polarised): from 22 s (10 atoms, 252 k-points, 2 steps) to 82 s (10 atoms, 5×5×5 k-mesh, 16 steps) on 16 vCPUs (AMD EPYC), summing to 3.1 min.", "Our DFT code, r²SCAN+U single point with band energies, 3 runs (20 atoms, 126 k-points, spin-polarised): from 21 s (bands at 15 k-points) to 52 s (bands at 238 k-points) on 16 vCPUs (AMD EPYC), summing to 1.8 min.", "Together these used 2.6 vCPU-hours."]}}